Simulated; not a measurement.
{"formula": "LaAu", "space_group": "Pnma", "property": "surface energy and work function", "of": {"face": "(1 0 0)", "termination": "La, with Au at 1.12 Å beneath it as cut"}, "method": {"name": "r²SCAN on a slab", "program": "dft", "known_error": "In our r²SCAN tests, work functions were 0.2 eV too low on average and up to 0.7 (37 faces of 16 crystals), and five elements' mean surface energies within 21% of measurement; compounds' are untested."}, "notes": ["The surface stress is rough: in our test on one face of a metal, it went from 0.8 to 1.9 N/m with the mesh and the thickness.", "The cut breaks 20.8 La–Au (3.20 to 3.22 Å) and 20.8 La–La (3.96 to 4.02 Å) bonds per nm², for the two new faces together.", "The slab is bare and stoichiometric. A learned potential (PET-OMat) chose its cut and starting positions, from which r²SCAN relaxed it. A reconstruction may have been missed, and no other thickness was tried.", "The values leave out spin–orbit coupling."], "structure": {"cell": {"a": 7.647, "b": 4.874, "c": 5.928}, "sites": [["La", "4c", 0.1873, 0.25, 0.1455], ["Au", "4c", 0.0406, 0.25, 0.6504]], "relaxed_in": "r²SCAN", "starting_structure": "a calculated one from the Materials Project", "slab": {"atoms": 16, "thickness_A": 15.3, "surface_cell": {"a": 4.87, "b": 5.93, "gamma": 90.0}}}, "values": {"surface_energy_J_per_m2": 0.99, "work_function_eV": 2.29, "tensile_surface_stress_averaged_over_directions_N_per_m": 0.9, "outer_atoms_move_out_from_slab_middle_A": {"La": -0.22}}, "ground_state": {"method": "r²SCAN", "program": "dft", "energy_above_hull_meV_per_atom": 0, "magnetic_order": "none"}, "notes_on_the_results": {"notes": ["Another cut of this face gives 0.97 J/m²."]}, "run_times": {"this_property": ["The learned potential PET-OMat, first guess at the structure, which DFT may not use (8 atoms): 8 s on 4 vCPUs (AMD EPYC).", "The learned potential PET-OMat, screening and relaxations of candidate slabs, 3 runs (at most 112 atoms): from 38 s (1 face) to 3.0 min (13 faces) on 16 vCPUs (AMD EPYC), summing to 4.2 min.", "r²SCAN relaxation in a fixed cell, 4 runs (cell with vacuum): from 27 s (16 atoms, 56 k-points, 4 steps) to 49 s (32 atoms, 21 k-points, 4 steps) on 16 vCPUs (AMD EPYC), summing to 2.8 min.", "r²SCAN single point, 7 runs: from 16 s (8 atoms, 1,056 k-points) to 60 s (32 atoms, 50 k-points, cell with vacuum) on 16 vCPUs (AMD EPYC), summing to 4.3 min.", "Together these used 3.0 vCPU-hours.", "These runs were for 4 cuts of its faces together."]}}